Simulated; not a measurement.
{"formula": "Cd3ZnO4", "space_group": "Pmn2_1", "property": "point defect", "of": {"defect": "Zn vacancy"}, "method": {"name": "r²SCAN supercell at one k-point, searched from several starting structures in PBEsol, corrected for its size, and set against HSE06's band edges", "program": "VASP 6.6.1, with our DFT code for the band edges and the permittivity, and pydefect 0.10.1 for the correction", "known_error": "This sort of defect wasn't checked systematically, but donors' levels deeper than 0.1 eV were 0.4 eV from measured ones on average, and anion vacancies' 0.6 eV, and localised holes were up to 0.8 eV too deep; formation energies were 0.5 eV off for Schottky and Frenkel pairs, nearly all in halides, and a like calculation of neutral oxygen vacancies was 0.8 eV off."}, "notes": ["Charges from +4 to −2 were calculated, in a supercell of 64 atoms whose images lie 10.9 Å apart. There, at one mean-value k-point, away from Γ, VASP relaxed 48 defect structures with PBEsol, and then, with r²SCAN, the best at each charge that the defect held. A relaxation stops, often at its first step in the second functional, once it is predicted to gain under 4 meV more in the first or 8 meV in the second, and that gain is counted. One that runs out of steps may have up to 50 meV left. The size correction (after Kumagai and Oba) uses a static permittivity of 10.8 to 11.8 by axis, from our DFT code's perturbation theory with r²SCAN. That functional gives this crystal a direct gap of only 0.27 eV, so the permittivity is a rough one, from a coarse k-mesh that avoids the points of high symmetry.", "At a charge of 0 or above, the vacancy's holes can bond the anions around it in many ways. So further starting structures brought those anions together, or moved one towards the empty site. The most promising new structures, if any, were also relaxed in r²SCAN, and count where it finds them clearly lower. A still lower one isn't ruled out.", "The remaining notes are on the crystal's structure and ground state.", "The gap of an oxide of Zn, Cd, In or tetravalent Sn in r²SCAN is often half the real one."], "caution": "Some of these results are doubtful; see the notes after them.", "values": {"host_band_gap_eV": 1.3, "stable_charges": [2, 0, -1, -2], "further_charges_may_be_stable": true, "transition_levels": [{"charges": "+2/0", "above_valence_band_eV": 0.62, "below_conduction_band_eV": 0.68}, {"charges": "0/-1", "above_valence_band_eV": 1.03, "below_conduction_band_eV": 0.28}, {"charges": "-1/-2", "above_valence_band_eV": 1.15, "below_conduction_band_eV": 0.16, "kind": "hole localised at the defect"}], "formation_energy_with_fermi_level_at_valence_band_top_eV": {"+4": 3.78, "+2": 3.33, "+1": 4.04, "0": 4.58, "-1": 5.61, "-2": 6.75}, "formation_energy_with_fermi_level_in_mid_gap_eV": 4.58, "growth_for_these_energies": {"favours_the_defect": "most", "chemical_potentials_from_elements_at_0_K_eV": {"Zn": -2.17}, "in_equilibrium_with": ["the phases into which the crystal would decompose, in its place", "O₂ gas at 1000 K and 1 bar", "solid ZnO from the Materials Project"]}, "opposite_growth": {"chemical_potentials_from_elements_at_0_K_eV": {"Zn": -0.76}, "in_equilibrium_with": ["the phases into which the crystal would decompose, in its place", "elemental Cd", "solid CdO from the Materials Project", "solid ZnO from the Materials Project"], "adds_to_formation_energy_eV": 1.41}, "unpaired_electrons": {"+2": 0, "0": 0, "-1": 1, "-2": 0}, "capture_of_a_carrier": {"charge_before": 1, "captures": "hole", "zero_phonon_line_eV": 0.71, "relaxation_energy_eV": 0.98, "mean_phonon_energy_meV": null, "huang_rhys_factor": null, "classical_barrier_to_nonradiative_capture_eV": null, "emission_peak_if_radiative_eV": null, "emission_width_at_300_K_eV": null}}, "structure": {"cell": {"a": 7.052, "b": 6.117, "c": 5.57}, "sites": [["Cd", "2a", 0, 0.1581, 0], ["Cd", "4b", 0.2477, 0.3307, 0.498], ["Zn", "2a", 0, 0.8292, 0.4963], ["O", "2a", 0, 0.1361, 0.6028], ["O", "2a", 0, 0.8259, 0.1433], ["O", "4b", 0.233, 0.6771, 0.6003]], "relaxed_in": "r²SCAN", "starting_structure": "a calculated one from the Alexandria database"}, "ground_state": {"method": "r²SCAN", "program": "our DFT code", "energy_above_hull_meV_per_atom": 62, "magnetic_order": "none"}, "notes_on_the_results": {"notes": ["Aligned by the mean electrostatic potential, HSE06's valence-band top lies 0.73 eV below r²SCAN's, and its conduction-band bottom 0.31 eV above r²SCAN's, whose gap is 0.26 eV with the supercell's settings. Unless it is said below, a deep level stays put while those edges move, so its depth changes by that edge's shift.", "The level (+2/0) takes more than one electron at once, but there the charge +1 lies 0.08 eV higher, so near that a negative U isn't shown. At the level (−1/−2) the hole is localised on a single O (one with 3 Cd neighbours). Its energy is taken from the orbital that it empties, in the distorted cell with that orbital filled, since r²SCAN would spread it out, and moves with the valence-band top from r²SCAN to HSE06.", "At a charge of −2, its 4 nearest O (at first 1.97 Å away) move about 0.25 Å outwards. At a charge of 0, one O atom nearby moves 1.2 Å, and then has 1 O at 1.52 Å, while one other O atom moves 0.6 Å. At a charge of +2, one O atom nearby moves 2.0 Å, into the empty site, and then has 2 O at 1.47 Å. At a charge of −1 the defect has the localised hole. 77% of its orbital is on one O. The O's 3 bonds to Cd, of 2.10 Å, lengthen by 0.06 Å.", "At a charge of +4 it or the atoms near it can rearrange, but the best such structure that was found misses being stable by 0.44 eV where it comes nearest: one O atom nearby moves 1.8 Å, into the empty site, and then has 2 O at 1.38 to 1.51 Å, while one other O atom moves 1.7 Å towards the site, and 4 atoms have between them formed 3 O–O bonds of 1.38 to 1.51 Å.", "These energies put the crystal 62 meV per atom above its competing phases of other formulas, so it is taken as level with them, which narrows the chemical potentials' range or fixes them.", "At a charge of +1 the defect can capture a hole from the valence-band top, which frees 0.71 eV. The atoms then rearrange, by 22.7 amu^½ Å in mass-weighted distance, and give 0.98 eV to phonons, which is more than that, so it gives off no light. An atom moves by 1.5 Å or more, so that distance is too long if a like site lies nearer. By the forces that set off that motion, the phonons' mean energy is 17 meV, and so the Huang–Rhys factor is 59. The two states' parabolas cross 0.02 eV up, which is the classical barrier to capture without light. Any error in HSE06's gap passes into these energies. This capture is at the level (+2/+1), 0.71 eV above the valence-band top and 0.59 eV below the conduction-band bottom. That isn't among the levels above, since the state at a charge of +1 misses being stable by 0.08 eV where it comes nearest. In that state, with one unpaired electron and 92% of the atoms' spin on two O, one O atom nearby moves 1.2 Å, and then has 1 O at 1.34 Å, while one other O atom moves 0.7 Å. One pair of parabolas doesn't describe so long a move, so the phonons' energy, the Huang–Rhys factor and the barrier can't be trusted. In our tests in GaN, this method's emission peaks were 0.15 to 0.9 eV too low.", "These further numbers aren't settled. A state at a charge of +3 isn't counted, since this method can't put a further, loosely held hole on the same footing as the trapped first one. If it is counted, then by r²SCAN's own states, at +4, +3, +2, +1, 0, −1 and −2, without the trapped one, (+3/+2) lies 0.02 eV above the valence-band top.", "With the Fermi level at the conduction-band bottom, Cd on Zn's site and a distant vacancy of Cd together cost 0.5 eV less, so there this vacancy may turn into such a pair.", "O₂ is taken as no richer than at 1000 K and 1 bar, and all else is at 0 K. No growth is in equilibrium with so unstable a crystal. Its own atoms' chemical potentials are on average 0.06 eV higher than those that are used, and one element's may be many times that, which would shift the formation energies, but not the levels.", "The size correction reaches 2.2 eV, so the energy at a charge of +4 is less sure. The level (+2/0) lies inside r²SCAN's own valence band, and would leave the gap if it moved with that edge to HSE06's. The charge −1 is stable by only 0.06 eV, which is within this method's error, so it may not be stable at all. Only the nearest neighbours are listed, so longer bonds may be left out."]}, "run_times": {"this_property": ["Our DFT code, r²SCAN single point (16 atoms, 48 k-points): 9 s on 4 vCPUs (AMD EPYC 9R45).", "Our DFT code, HSE06 single point (16 atoms, 64 k-points): 3.6 min on 16 vCPUs (AMD EPYC 7R43).", "Our DFT code, r²SCAN single point with band energies (16 atoms, 72 k-points, bands at 4 k-points): 23 s on 4 vCPUs (Intel Xeon 6975P-C).", "Our DFT code, r²SCAN DFPT permittivity and Born charges with their ground state (16 atoms, 36 k-points): 8.4 min on 4 vCPUs (AMD EPYC 9R45).", "Our DFT code, r²SCAN DFPT Γ-point phonons with their ground state (16 atoms, 36 k-points): 23 min on 16 vCPUs (AMD EPYC).", "pydefect, finite-size charge corrections, 53 runs: 1 to 4 s each on 4 vCPUs, summing to 2.0 min.", "Its runs, timed or not, include those on the perfect crystal, and any on an element, but not those behind its hull of competing phases."]}}